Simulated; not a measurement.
{"formula": "Sr4Ca4Mn7FeO24", "space_group": "Cm", "property": "magnetic ground state among collinear orders", "method": {"name": "r²SCAN+U (U = 1.7 eV on Mn and 2.5 eV on Fe)", "program": "dft", "known_error": "On oxides and halides with a U in our tests, it told rightly whether a magnet has a net moment or is an antiferromagnet in 158 of 184, missed measured ordered moments by 0.3 μB on average, and gave an order to 10 of 11 that really have none. Its competing phases and elements may have used any of our builds. Put on one zero, their energies agreed within 0.13 meV per atom in nine of ten, but about one magnetic run in fifty ended in another state."}, "notes": ["The moments are spins alone, and a site's is that within a sphere whose radius is about 0.4 of its atom's shortest bond.", "A label such as Mn1 counts that element's sites, in the structure's order.", "The polarisation is averaged over about 0.1 eV."], "caution": "Some of these results are doubtful; see the notes after them.", "structure": {"cell": {"a": 10.739, "b": 10.648, "c": 7.515, "beta": 90}, "sites": [["Sr", "2a", 0, 0, 0], ["Sr", "2a", 0.5008, 0, 0.4999], ["Sr", "4b", 0.2494, 0.2494, -0.0001], ["Ca", "2a", -0.0023, 0, 0.499], ["Ca", "2a", 0.5058, 0, 0.0001], ["Ca", "4b", 0.2519, 0.2488, 0.4995], ["Mn", "2a", 0.2501, 0, 0.2521], ["Mn", "2a", 0.25, 0, 0.7476], ["Mn", "2a", 0.7501, 0, 0.252], ["Mn", "4b", 0.0007, 0.25, 0.252], ["Mn", "4b", 0.0006, 0.2498, 0.7478], ["Fe", "2a", 0.75, 0, 0.7477], ["O", "2a", 0.2189, 0, 0.4998], ["O", "2a", 0.2821, 0, -0.0001], ["O", "2a", 0.7704, 0, 0.001], ["O", "2a", 0.729, 0, 0.4986], ["O", "4b", 0.0311, 0.2464, 0.4994], ["O", "4b", -0.0213, 0.2538, 0.0002], ["O", "4b", 0.1211, 0.3773, 0.7733], ["O", "4b", 0.1247, 0.1247, 0.2255], ["O", "4b", 0.1218, 0.3776, 0.2257], ["O", "4b", 0.1248, 0.1247, 0.7739], ["O", "4b", 0.3714, 0.1284, 0.2825], ["O", "4b", 0.3712, 0.1283, 0.7175], ["O", "4b", 0.375, 0.3749, 0.2812], ["O", "4b", 0.3754, 0.3742, 0.7188]], "relaxed_in": "r²SCAN+U (U = 1.7 eV on Mn and 2.5 eV on Fe)", "starting_structure": "a calculated one from the Materials Project"}, "values": {"magnetic_order": "ferrimagnetic", "kind_of_order_is_decided_in_this_method": true, "net_moment_μB_per_formula_unit": 7.01, "magnetisation_T": 0.19, "site_moments_μB": {"Mn1": 2.53, "Mn2": -2.52, "Mn3": 2.61, "Mn4": -2.51, "Mn5": 2.63, "Fe": 3.42, "O4": 0.03}, "spin_polarisation_at_fermi_level_percent": 72, "whole_band_gap_of_the_insulating_spin_eV": 1.1, "list_of_orders": [{"order": "the ground state's order (spins opposed in all of the Mn1–Mn2 pairs at 3.72 Å, none of the Fe–Mn3 pairs at 3.73 Å, all of the Mn4–Mn5 pairs at 3.73 Å and all of the Mn1–Mn4 pairs at 3.79 Å)", "energy_meV_per_magnetic_atom": -29}, {"order": "spins opposed in none of the Mn1–Mn2 pairs at 3.72 Å, none of the Fe–Mn3 pairs at 3.73 Å, all of the Mn4–Mn5 pairs at 3.73 Å and none of the Mn1–Mn4 pairs at 3.79 Å", "energy_meV_per_magnetic_atom": -24}, {"order": "spins opposed in none of the Mn1–Mn2 pairs at 3.72 Å, none of the Fe–Mn3 pairs at 3.73 Å, half of the Mn4–Mn5 pairs at 3.73 Å and half of the Mn1–Mn4 pairs at 3.79 Å", "energy_meV_per_magnetic_atom": -21}, {"order": "parallel spins", "energy_meV_per_magnetic_atom": 0}, {"order": "spins opposed in all of the Mn1–Mn2 pairs at 3.72 Å, all of the Fe–Mn3 pairs at 3.73 Å, all of the Mn4–Mn5 pairs at 3.73 Å and all of the Mn1–Mn4 pairs at 3.79 Å", "energy_meV_per_magnetic_atom": 9.7}, {"order": "Fe opposed to Mn (spins opposed in none of the Mn1–Mn2 pairs at 3.72 Å, all of the Fe–Mn3 pairs at 3.73 Å, none of the Mn4–Mn5 pairs at 3.73 Å and none of the Mn1–Mn4 pairs at 3.79 Å)", "energy_meV_per_magnetic_atom": 32}]}, "ground_state": {"method": "r²SCAN+U", "program": "dft", "energy_above_hull_meV_per_atom": 43}, "notes_on_the_results": {"notes": ["By their coarse meshes of k-points, the list's energies can be several meV off.", "Spins are opposed in all of the Mn1–Mn2 pairs at 3.72 Å and in none of the Fe–Mn3 pairs at 3.72 Å. The pairs that O bridges at over 140° are Fe–O–Mn at 3.72 Å (166°) and 3.78 Å (167 to 168°), all parallel; and Mn–O–Mn at 3.73 Å (160°) and 3.78 Å (159 to 168°), all opposed.", "This is the lowest state found from 62 collinear starts. The list's distances and energies, per Mn or Fe atom, are from rougher runs with fewer k-points, on the structure relaxed from parallel spins. With the two compared states relaxed and with the full k-points, this state lies 33 meV per Mn or Fe atom below parallel spins. The list leaves out further states, from −21 up.", "The electrons with a U may settle in several states, and this is the lowest that a search found in this cell.", "It is a half-metal, with its gap in the minority spin. The polarisation's average reaches an edge of that gap, so the polarisation isn't a half-metal's 100% in the other spin, and the crystal may only be near one.", "The crystal comes out as a metal with its U, which suits insulators: a U favours moments, and an order of charges or orbitals that would open a gap can be missed."]}}